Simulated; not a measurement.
{"formula": "AgPbSF", "space_group": "P4/nmm", "property": "Bader charges", "method": {"name": "r²SCAN, with Bader's analysis of the density", "program": "our DFT code", "known_error": "In our tests on over 100 crystals, our DFT code's and VASP's mean charges of an element differed by 0.01 e in the median, and by about 0.3 e at most, in perchlorates, where our DFT code's match a calculation with all the electrons."}, "notes": ["A Bader charge is not an oxidation state: in a salt it's usually smaller, and in an alloy it also counts how the atoms share the space.", "Our own script averages the atoms' charges, and gives any maximum of the density on a bond between two like atoms of a non-metal or metalloid to those atoms.", "The values leave out spin–orbit coupling.", "The remaining notes are on the crystal's structure and ground state.", "r²SCAN puts Cu's and Ag's filled d levels too high, so such a compound's gap is typically 0.6 to 1.1 eV too narrow, and can close.", "With spin–orbit coupling a gap in r²SCAN is usually too narrow, so it needn't be nearer the real one than the gap without."], "values": {"mean_charges_e": {"Ag": 0.33, "Pb": 1.4, "S": -0.93, "F": -0.8}, "mean_basin_volumes_Å3": {"Ag": 17.8, "Pb": 21.2, "S": 23.8, "F": 13.2}}, "structure": {"origin_choice": 2, "cell": {"a": 4.053, "c": 9.256}, "sites": [["Ag", "2a", 0.75, 0.25, 0], ["Pb", "2c", 0.25, 0.25, 0.3366], ["S", "2c", 0.25, 0.25, 0.8085], ["F", "2b", 0.75, 0.25, 0.5]], "relaxed_in": "r²SCAN", "starting_structure": "a calculated one from the Alexandria database"}, "ground_state": {"method": "r²SCAN", "program": "our DFT code", "energy_above_hull_meV_per_atom": 14, "magnetic_order": "none"}, "run_times": {"this_property": ["Our DFT code, r²SCAN single point with Bader charges (8 atoms, 256 k-points): 10 s on 4 vCPUs (AMD EPYC)."]}}